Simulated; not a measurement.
{"formula": "Cu(O2)F", "space_group": "C222_1", "property": "lattice thermal conductivity", "of": {"temperature_K": 600}, "method": {"name": "the phonons' Boltzmann equation with three-phonon, four-phonon and isotope scattering but none by electrons, and wave-like tunnelling between branches, on forces from r²SCAN+rVV10", "program": "The DFT code, phono3py 4.13 and FourPhonon 1.3, with our own scripts for the force constants", "known_error": "In our test on six metals, against the lattice's part in published calculations that have the electrons' scattering, three came within 15% and three were about 2 to 4 times too high, and four carbides and nitrides that we checked for their high values were 4 to 9 times too high."}, "notes": ["The crystal is taken as perfectly ordered, and any mixing of its elements on one kind of site, as in a solid solution, would usually lower the conductivity, and greatly if their masses differ widely.", "The conductivity is a mean over directions, for the perfect lattice as it is at 0 K, whether or not that survives to this temperature.", "The force constants were fitted to the forces in 178 randomly displaced supercells, without the long-range forces of Born charges, which need a gap.", "The strongest bonds set the cubic forces' share, which says little of a loosely held atom.", "The carriers' medians are weighted by the heat that each mode carries, and that of the free path needn't be the product of the other two. These medians follow whichever modes still carry the heat, so more scattering can raise them.", "The carriers' speed along a direction is only its part that way, and the figures that name no direction are of the mean.", "Branches are counted from the lowest at each wavevector.", "The phonons' mesh has 1,386 wavevectors, and a listed mode's share of the heat is that of all its equivalent wavevectors together. The modes nearest Γ also stand for the longer waves that the mesh misses, so their shares, and those of the lowest frequencies, depend on the mesh. The four-phonon rates are sampled at random, so the lifetime and share of a mode that is scattered mostly that way can be far off.", "Tunnelling between branches is in the conductivity, and is left out of the shares of the heat and of the medians.", "The heat capacity and the diffusivity too are the vibrations' alone.", "The supercells' electrons are smeared by 0.2 eV, which weakens any anomaly that comes from the Fermi surface.", "Wavevectors q are in the reciprocal axes of the conventional cell.", "The remaining notes are on the crystal's structure and ground state.", "r²SCAN+rVV10 puts Cu's and Ag's filled d levels too high, so such a compound's gap is typically 0.8 to 1.5 eV too narrow, and can close."], "caution": "Some of these results are doubtful; see the notes after them.", "structure": {"cell": {"a": 6.263, "b": 5.737, "c": 4.546}, "sites": [["Cu", "4a", 0.2145, 0, 0], ["O", "8c", 0.1026, 0.3639, 0.7719], ["F", "4b", 0, 0.1224, 0.25]], "relaxed_in": "r²SCAN+rVV10", "starting_structure": "a calculated one from the Alexandria database"}, "values": {"conductivity_W_per_m_K": 4.3, "conductivity_by_axis_W_per_m_K": {"a": 7.5, "b": 1.4, "c": 4.0}, "isotopically_pure_conductivity_W_per_m_K": 4.3, "conductivity_in_100_nm_grains_W_per_m_K": 3.7, "conductivity_by_axis_within_one_100_nm_grain_W_per_m_K": {"a": 6.5, "b": 1.2, "c": 3.5}, "frequency_below_which_heat_is_carried_in_100_nm_grains_cm-1": {"50%": 89, "90%": 225}, "percent_of_heat_by_the_lowest_three_branches_in_100_nm_grains": 59, "lattice_thermal_diffusivity_mm2_per_s": 1.2, "isochoric_heat_capacity_MJ_per_m3_K": 3.7, "heat_carriers": {"median_free_path_nm": 8.8, "median_speed_km_per_s": 3.2, "median_lifetime_ps": 2.5, "percent_of_heat_capacity_that_carries_half_the_heat": 1.9}, "heat_carriers_along_the_best_direction": {"median_speed_km_per_s": 3.8, "median_lifetime_ps": 2.1, "percent_of_heat_capacity_that_carries_half_the_heat": 1.1}, "heat_carriers_along_the_worst_direction": {"median_speed_km_per_s": 1.6, "median_lifetime_ps": 3.2, "percent_of_heat_capacity_that_carries_half_the_heat": 0.47}, "frequency_below_which_heat_is_carried_cm-1": {"50%": 81, "90%": 211}, "percent_of_heat_by_frequency_cm-1": {"0 to 50": 18, "50 to 100": 43, "100 to 150": 17, "150 to 200": 11, "200 to 250": 5, "250 to 300": 2, "over 300": 5}, "percent_of_heat_by_branch": {"1": 23, "2": 20, "3": 20, "4": 10, "5": 11, "6": 4, "7 to 24": 12}, "modes_that_carry_the_most_heat": [{"branch": 3, "at": "q = (1/7, 1/9, 0)", "equivalent_wavevectors": 4, "frequency_cm-1": 62, "speed_km_per_s": 7.7, "lifetime_ps": 8.3, "percent_of_heat": 3.0}, {"branch": 3, "at": "q = (1/7, 0, 0)", "equivalent_wavevectors": 2, "frequency_cm-1": 61, "speed_km_per_s": 7.9, "lifetime_ps": 9.3, "percent_of_heat": 2.3}, {"branch": 3, "at": "q = (1/7, 1/9, 1/11)", "equivalent_wavevectors": 8, "frequency_cm-1": 73, "speed_km_per_s": 6.8, "lifetime_ps": 4.4, "percent_of_heat": 2.2}, {"branch": 3, "at": "q = (1/7, 0, 1/11)", "equivalent_wavevectors": 4, "frequency_cm-1": 71, "speed_km_per_s": 7.2, "lifetime_ps": 5.1, "percent_of_heat": 1.6}, {"branch": 3, "at": "q = (0, 0, 1/11)", "equivalent_wavevectors": 2, "frequency_cm-1": 36, "speed_km_per_s": 5.3, "lifetime_ps": 17, "percent_of_heat": 1.5}, {"branch": 3, "at": "q = (1/7, 2/9, 0)", "equivalent_wavevectors": 4, "frequency_cm-1": 66, "speed_km_per_s": 7.0, "lifetime_ps": 6.1, "percent_of_heat": 1.4}, {"branch": 2, "at": "q = (1/7, 0, 1/11)", "equivalent_wavevectors": 4, "frequency_cm-1": 37, "speed_km_per_s": 3.6, "lifetime_ps": 14, "percent_of_heat": 1.1}, {"branch": 2, "at": "q = (0, 1/9, 1/11)", "equivalent_wavevectors": 4, "frequency_cm-1": 27, "speed_km_per_s": 3.5, "lifetime_ps": 16, "percent_of_heat": 1.1}], "heat_capacity_weighted_anharmonic_linewidth_percent_of_frequency": 4.2, "cubic_forces_at_classical_thermal_displacements_percent_of_harmonic": 23, "four_phonon_percent_of_heat_carrying_phonons_scattering": 18, "tunnelling_percent_of_conductivity": 10}, "ground_state": {"method": "r²SCAN+rVV10", "program": "dft", "energy_above_hull_meV_per_atom": 129, "magnetic_order": "none"}, "notes_on_the_results": {"notes": ["In r²SCAN+rVV10 the crystal has no gap, or one of under 0.1 eV. Heat that electrons carry, which is most of a good metal's, is left out, and so is their scattering of phonons. In our test, InAs, InSb and black phosphorus, whose calculated gaps are under 0.1 eV, came within 13% of their measured conductivities. Cu, TiC and θ-TaN came within 15% of the lattice's part in published calculations that have that scattering, but W was 4 times as high. Al was about 2 to 3.5 times as high as published even without it. TiN, HfN, TaC and NbC, which were checked for their high values, were 4 to 9 times as high as published lattice parts.", "The conductivity would be 22% higher without four-phonon scattering, and unchanged in the relaxation-time approximation.", "Our own correction for the longest sound waves, which phono3py's mesh samples poorly, gives 8% of the conductivity.", "The grains' walls are taken to scatter every phonon. The conductivity in grains includes 0.42 W/(m K) of tunnelling, which was calculated again with the walls' scattering added to the modes' widths. The values by axis within one grain include tunnelling.", "Tunnelling isn't calculated again for the mean values without four-phonon scattering and with one isotope of each element, but is held at 0.42 W/(m K).", "By the fitted force constants, the lowest optical mode at Γ is 120 cm⁻¹, with 85% of its kinetic energy on Cu and 11% on F; and the lowest mode of the waves that double the cell, at the zone-boundary point q = (1, 0, 0), is 62 cm⁻¹, moving the atoms mostly along a, with 57% of its kinetic energy on Cu, 23% on O and 20% on F. A mode can be low because its atoms are heavy, so these shares needn't show which atom is held most loosely.", "At 600 K its phonons are strongly damped. Heat then also shifts their frequencies, which is left out, and can change the value by a third or more.", "A separate calculation of its harmonic spectrum, by frozen waves, found no imaginary mode at its own wavevectors.", "The remaining notes are on the crystal's structure and ground state.", "The crystal's relaxation moved far from the starting structure.", "The crystal's strongest bonds, judged by their lengths, formed layers before its relaxation, and now form a three-dimensional network.", "Another structure of this formula, one from the Materials Project in space group Pmn2_1, lies 8 meV per atom below the crystal."]}, "run_times": {"this_property": ["Drawing of randomly displaced supercells: 1 s on 4 vCPUs (AMD EPYC).", "r²SCAN+rVV10 single point, 182 runs: from 6 s (24 atoms, 72 k-points) to 68 s (40 atoms, 128 k-points) on 16 vCPUs, summing to 52 min.", "phono3py and FourPhonon, phonon Boltzmann transport with three-phonon scattering and randomly sampled four-phonon processes, after a fit of force constants to given forces (8 atoms, 1,386 three-phonon q-points): 4.9 min on 16 vCPUs (AMD EPYC).", "Together these used 15 vCPU-hours."]}}